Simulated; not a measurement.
{"formula": "La4YN5", "space_group": "I4", "property": "lattice thermal conductivity", "of": {"temperature_K": 300}, "method": {"name": "the phonons' Boltzmann equation with three-phonon, four-phonon and isotope scattering, and wave-like tunnelling between branches, on forces from r²SCAN", "program": "The DFT code, phono3py 4.13 and FourPhonon 1.3, with our own scripts for the force constants", "known_error": "In our test of r²SCAN near 300 K on 7 crystals with such strongly damped phonons, it was typically a factor of 1.4 from the measured value, and mostly too low."}, "notes": ["La and Y are ordered here on sites with like surroundings, over which a real sample may mix them at random. The conductivity is the ordered model's. Scattering by disorder is left out, so the disordered alloy's may be several times lower, above all where it mixes unlike masses.", "The conductivity is a mean over directions, for the perfect lattice as it is at 0 K, whether or not that survives to this temperature.", "The force constants were fitted to the forces in 142 randomly displaced supercells, with Born charges found by perturbation theory with r²SCAN.", "The strongest bonds set the cubic forces' share, which says little of a loosely held atom.", "The carriers' medians are weighted by the heat that each mode carries, and that of the free path needn't be the product of the other two. These medians follow whichever modes still carry the heat, so more scattering can raise them.", "Branches are counted from the lowest at each wavevector.", "The phonons' mesh has 882 wavevectors, and a listed mode's share of the heat is that of all its equivalent wavevectors together. The modes nearest Γ also stand for the longer waves that the mesh misses, so their shares, and those of the lowest frequencies, depend on the mesh.", "Tunnelling between branches is in the conductivity, and is left out of the shares of the heat and of the medians.", "An element's sites are numbered in the order in which the structure lists them.", "Wavevectors q are in the reciprocal axes of the conventional cell."], "caution": "Some of these results are doubtful; see the notes after them.", "values": {"conductivity_W_per_m_K": 3.8, "conductivity_by_axis_W_per_m_K": {"a": 4.0, "b": 4.0, "c": 3.5}, "isotopically_pure_conductivity_W_per_m_K": 3.8, "conductivity_in_100_nm_grains_W_per_m_K": 3.2, "conductivity_by_axis_within_one_100_nm_grain_W_per_m_K": {"a": 3.3, "b": 3.3, "c": 3.1}, "frequency_below_which_heat_is_carried_in_100_nm_grains_cm-1": {"50%": 84, "90%": 297}, "percent_of_heat_by_the_lowest_three_branches_in_100_nm_grains": 52, "lattice_thermal_diffusivity_mm2_per_s": 1.9, "isochoric_heat_capacity_MJ_per_m3_K": 2.05, "heat_carriers": {"median_free_path_nm": 9.4, "median_speed_km_per_s": 2.7, "median_lifetime_ps": 3.7, "percent_of_heat_capacity_that_carries_half_the_heat": 2.7}, "frequency_below_which_heat_is_carried_cm-1": {"50%": 72, "90%": 262}, "percent_of_heat_by_frequency_cm-1": {"0 to 50": 30, "50 to 100": 37, "100 to 150": 15, "150 to 200": 5, "200 to 250": 3, "250 to 300": 2, "300 to 350": 1, "350 to 400": 2, "400 to 450": 3, "over 450": 2}, "percent_of_heat_by_branch": {"1": 14, "2": 29, "3": 18, "4": 4, "5": 3, "6": 3, "7 to 30": 29}, "modes_that_carry_the_most_heat": [{"branch": 2, "at": "q = (1/7, 1/7, 0)", "equivalent_wavevectors": 4, "frequency_cm-1": 27, "speed_km_per_s": 3.2, "lifetime_ps": 80, "percent_of_heat": 4.1}, {"branch": 2, "at": "q = (1/7, 0, 0)", "equivalent_wavevectors": 4, "frequency_cm-1": 19, "speed_km_per_s": 3.1, "lifetime_ps": 48, "percent_of_heat": 2.7}, {"branch": 3, "at": "q = (1/7, 0, 1/9)", "equivalent_wavevectors": 8, "frequency_cm-1": 49, "speed_km_per_s": 5.6, "lifetime_ps": 8.0, "percent_of_heat": 2.7}, {"branch": 3, "at": "q = (0, 0, 1/9)", "equivalent_wavevectors": 2, "frequency_cm-1": 34, "speed_km_per_s": 4.9, "lifetime_ps": 31, "percent_of_heat": 2.6}, {"branch": 3, "at": "q = (1/7, 1/7, 1/9)", "equivalent_wavevectors": 8, "frequency_cm-1": 61, "speed_km_per_s": 5.5, "lifetime_ps": 6.1, "percent_of_heat": 1.8}, {"branch": 3, "at": "q = (1/7, 0, 0)", "equivalent_wavevectors": 4, "frequency_cm-1": 34, "speed_km_per_s": 5.7, "lifetime_ps": 9.1, "percent_of_heat": 1.7}, {"branch": 2, "at": "q = (2/7, 1/7, 0)", "equivalent_wavevectors": 4, "frequency_cm-1": 42, "speed_km_per_s": 3.2, "lifetime_ps": 34, "percent_of_heat": 1.4}, {"branch": 2, "at": "q = (2/7, 0, 0)", "equivalent_wavevectors": 4, "frequency_cm-1": 37, "speed_km_per_s": 3.1, "lifetime_ps": 33, "percent_of_heat": 1.4}], "heat_capacity_weighted_anharmonic_linewidth_percent_of_frequency": 4.9, "cubic_forces_at_classical_thermal_displacements_percent_of_harmonic": 14, "four_phonon_percent_of_heat_carrying_phonons_scattering": 14, "tunnelling_percent_of_conductivity": 16}, "structure": {"cell": {"a": 8.135, "c": 5.432}, "sites": [["La", "8c", 0.1026, 0.2982, 0], ["Y", "2a", 0, 0, 0.4945], ["N", "2a", 0, 0, 0.0728], ["N", "8c", 0.0954, 0.2893, 0.5419]], "relaxed_in": "r²SCAN", "starting_structure": "a calculated one from the Alexandria database"}, "ground_state": {"method": "r²SCAN", "program": "dft", "energy_above_hull_meV_per_atom": 31, "magnetic_order": "none"}, "notes_on_the_results": {"notes": ["The conductivity would be 15% higher without four-phonon scattering, and 3% lower in the relaxation-time approximation.", "Our own correction for the longest sound waves, which phono3py's mesh samples poorly, gives 7% of the conductivity.", "The grains' walls are taken to scatter every phonon. The conductivity in grains includes 0.61 W/(m K) of tunnelling, which was calculated again with the walls' scattering added to the modes' widths. The values by axis within one grain include tunnelling.", "Tunnelling isn't calculated again for the mean values without four-phonon scattering and with one isotope of each element, but is held at 0.61 W/(m K).", "By the fitted force constants, the lowest optical mode at Γ is 50 cm⁻¹, moving the atoms mostly perpendicular to c, with 81% of its kinetic energy on N (70% on N2 and 11% on N1) and 18% on La; and the lowest mode of the waves that double the cell, at q = (1/2, 1/2, 0), is 59 cm⁻¹, moving the atoms mostly perpendicular to c, with 99% of its kinetic energy on La. A mode can be low because its atoms are heavy, so these shares needn't show which atom is held most loosely. But a separate calculation by frozen waves gave 22 cm⁻¹ for the lowest optical mode at Γ. So at least one of the two calculations is off there, and the conductivity may be too.", "At 300 K its phonons are strongly damped. Heat then also shifts their frequencies, which is left out, and can change the value by a third or more.", "A separate calculation of its harmonic spectrum, by frozen waves, found no imaginary mode at its own wavevectors.", "The remaining notes are on the crystal's structure and ground state.", "At its size, the gap in r²SCAN is typically 20 to 40% too narrow, by our tests, and can be under half the real one."]}, "run_times": {"this_property": ["Drawing of randomly displaced supercells: 1 s on 4 vCPUs (AMD EPYC).", "r²SCAN single point, 104 runs: from 5 s (50 atoms, 6 k-points) to 30 s (50 atoms, 3×3×3 k-mesh) on 16 vCPUs (AMD EPYC), summing to 21 min.", "r²SCAN single point, 42 runs: from 13 s (30 atoms, 2×2×2 k-mesh) to 29 s (40 atoms, 9 k-points) on 4 vCPUs (AMD EPYC), summing to 17 min.", "r²SCAN DFPT permittivity and Born charges with their ground state (10 atoms, 256 k-points, further k-points of its own for the field's response): 61 s on 16 vCPUs (AMD EPYC).", "phono3py and FourPhonon, phonon Boltzmann transport with three-phonon scattering and randomly sampled four-phonon processes, after a fit of force constants to given forces (10 atoms, 882 three-phonon q-points): 3.5 min on 16 vCPUs (AMD EPYC).", "Together these used 7.8 vCPU-hours."]}}